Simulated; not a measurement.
{"formula": "Cu4CdZnSn2S8", "space_group": "P-42m", "property": "point defect", "of": {"defect": "Sn vacancy", "site": ["Sn", "1d", 0.5, 0.5, 0]}, "method": {"name": "r²SCAN supercell at one k-point, searched from several starting structures in PBEsol, corrected for its size, and set against HSE06's band edges", "program": "VASP 6.6.1, with our DFT code for the band edges and the permittivity, and pydefect 0.10.1 for the correction"}, "notes": ["At a charge of −2 or above, the vacancy's holes can bond the anions around it in many ways. So further starting structures brought those anions together, or moved one towards the empty site. The most promising new structures, if any, were also relaxed in r²SCAN, and count where it finds them clearly lower. A still lower one isn't ruled out.", "The remaining notes are on the crystal's structure and ground state.", "r²SCAN puts Cu's and Ag's filled d levels too high, so such a compound's gap is typically 0.6 to 1.1 eV too narrow, and can close."], "caution": "Some of these results are doubtful; see the notes after them.", "values": {"host_band_gap_eV": 1.14, "stable_charges": null, "transition_levels": [{"charges": "+1/0", "above_valence_band_eV": null, "below_conduction_band_eV": null}, {"charges": "0/-2", "above_valence_band_eV": null, "below_conduction_band_eV": null}], "formation_energy_with_fermi_level_at_valence_band_top_eV": {"+1": null, "0": 3.72, "-2": null, "-4": null}, "formation_energy_with_fermi_level_in_mid_gap_eV": null, "growth_for_these_energies": {"favours_the_defect": "most", "chemical_potentials_from_elements_at_0_K_eV": {"Sn": -0.43}, "in_equilibrium_with": ["the phases into which the crystal would decompose, in its place", "solid CdS from the Materials Project", "solid SnS from the Materials Project", "solid Cu₃SnS₄ from Alexandria", "solid Cu₂CdSn₃S₈ from the Materials Project"]}, "opposite_growth": {"chemical_potentials_from_elements_at_0_K_eV": {"Sn": -0.14}, "in_equilibrium_with": ["the phases into which the crystal would decompose, in its place", "elemental Cu", "solid SnS from the Materials Project", "solid Cu₃SnS₄ from Alexandria"], "adds_to_formation_energy_eV": 0.29}, "unpaired_electrons": {"+1": 1, "0": null, "-2": null}}, "structure": {"cell": {"a": 5.488, "c": 10.894}, "sites": [["Cu", "4m", 0, 0.5, 0.256], ["Cd", "1a", 0, 0, 0], ["Zn", "1b", 0.5, 0.5, 0.5], ["Sn", "1c", 0, 0, 0.5], ["Sn", "1d", 0.5, 0.5, 0], ["S", "4n", 0.2569, 0.2569, 0.142], ["S", "4n", 0.2558, 0.2558, 0.6303]], "relaxed_in": "r²SCAN", "starting_structure": "a calculated one from the Materials Project"}, "ground_state": {"method": "r²SCAN", "program": "our DFT code", "energy_above_hull_meV_per_atom": 10, "magnetic_order": "none"}, "notes_on_the_results": {"notes": ["Charges from +2 to −4 were calculated, in a supercell of 64 atoms whose images lie 11.0 Å apart. There, at one mean-value k-point, away from Γ, VASP relaxed 43 defect structures with PBEsol, and then, with r²SCAN, the best at each charge that the defect held. A relaxation stops, often at its first step in the second functional, once it is predicted to gain under 4 meV more in the first or 8 meV in the second, and that gain is counted. One that runs out of steps may have up to 50 meV left. The size correction (after Kumagai and Oba) uses a static permittivity of 11.0 to 11.5 by axis, from our DFT code's perturbation theory with r²SCAN. That functional gives this crystal a direct gap of only 0.31 eV, so the permittivity is a rough one, from a coarse k-mesh that avoids the points of high symmetry. Of two sites it is on the one that is lowest at a charge of −4, by 0.01 eV in PBEsol. Its other charges were started only there, and on another site its levels may differ.", "Aligned by the mean electrostatic potential, HSE06's valence-band top lies 0.68 eV below r²SCAN's, and its conduction-band bottom 0.12 eV above r²SCAN's, whose gap is 0.33 eV with the supercell's settings. These values leave out spin–orbit coupling, which narrows the ground state's gap by 0.02 eV. Unless it is said below, a deep level stays put while those edges move, so its depth changes by that edge's shift.", "It isn't clear whether one of its orbitals shifts with a band edge from r²SCAN to HSE06, which leaves its level (+2/+1) unsettled.", "At a charge of −2, one S atom nearby moves 1.0 Å towards the site, and then has 1 S at 2.13 Å, 1 Cu at 2.28 Å and 1 Cd at 2.48 Å, while one other S atom moves 0.9 Å towards the site. At a charge of 0, one S atom nearby moves 2.3 Å, into the empty site, and then has 2 S at 2.12 Å. At a charge of +1, with one unpaired electron and 69% of the atoms' spin on two S and two Cu, one S atom nearby moves 2.6 Å, into the empty site, and then has 2 S at 2.11 Å. At a charge of +2, one S atom nearby moves 2.6 Å, into the empty site, and then has 2 S at 2.09 Å.", "At a charge of −4 it or the atoms near it can rearrange, but the best such structure that was found seems to miss being stable by 0.28 eV (which isn't settled) where it comes nearest: its 4 nearest S (at first 2.44 Å away) move about 0.15 Å inwards.", "These energies put the crystal 10 meV per atom above its competing phases of other formulas, which is within the functional's error, so it is taken as level with them, which narrows the chemical potentials' range or fixes them.", "This method gives each carrier all of its band edge's move from r²SCAN to HSE06, or none of it, though a carrier may really take a part. Carriers that several atoms near the defect share are given none, which may leave the calculated state too low at a charge of +2 and +1. Carriers in a wide orbital are given all of it, which raises the calculated state by 0.7 eV at a charge of −1, and may be too much. So the energy at a charge of +2, +1 or −1 turns on that, and isn't settled. That leaves the list of stable charges and the levels (+2/+1), (+1/0) and (0/−2) unsettled.", "The energy at a charge of +2 turns on whether one of its orbitals shifts with a band edge from r²SCAN to HSE06, so neither that nor its levels are settled. Whether a charge more positive than +1 is stable isn't known, since that turns on an energy that this method can't give.", "The size correction reaches 3.5 eV, so the energy at a charge of −4 is less sure. Only the nearest neighbours are listed, so longer bonds may be left out.", "Separate calculations, on this crystal or similar ones, suggest that, at a charge of 0, −1, −2, −3 or −4, the vacancy may have a lower structure than this search found. So the values that this is estimated to change most aren't given, and others may be off by some tenths of an eV. The other values and notes are for the structures that were found, which may persist behind a barrier that wasn't calculated."], "on_the_method": {"known_error": "This sort of defect wasn't checked systematically, but donors' levels deeper than 0.1 eV were 0.4 eV from measured ones on average, and anion vacancies' 0.6 eV; formation energies were 0.5 eV off for Schottky and Frenkel pairs, nearly all in halides, and a like calculation of neutral oxygen vacancies was 0.8 eV off."}}, "run_times": {"this_property": ["Our DFT code, r²SCAN single point (16 atoms, 36 k-points): 11 s on 4 vCPUs (Intel Xeon).", "Our DFT code, HSE06 single point with band energies (16 atoms, 75 k-points, bands at 4 k-points): 4.2 min on 16 vCPUs (Intel Xeon).", "Our DFT code, r²SCAN single point with band energies (16 atoms, 64 k-points, bands at 4 k-points): 12 s on 4 vCPUs (Intel Xeon).", "Our DFT code, r²SCAN DFPT permittivity and Born charges with their ground state (16 atoms, 32 k-points): 3.0 min on 16 vCPUs (Intel Xeon).", "Our DFT code, r²SCAN DFPT Γ-point phonons with their ground state (16 atoms, 32 k-points): 17 min on 16 vCPUs (Intel Xeon).", "pydefect, finite-size charge corrections, 46 runs: 1 to 3 s each on 4 vCPUs, summing to 97 s.", "Its runs, timed or not, include those on the perfect crystal, and any on an element, but not those behind its hull of competing phases."]}}